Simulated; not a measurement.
{"material": "amorphous SiO₂/largely crystalline HfO₂ with an oxide layer of 50% Ga and 50% In, at 10.9×10¹⁴ cations/cm²", "family": "thinner and thicker dipole layers between amorphous silica and largely crystalline hafnia", "design": {"dopant": "In", "codopant": "Ga", "share": 50, "cations": 12}, "added_cations_1e14_per_cm2": {"Ga": 5.44, "In": 5.44}, "method": "Learned potentials made this structure. NEP89 quenched the two films, and PET-MAD relaxed them, and then, with every mass set to 25 u, melted the middle of the stack at 5000 K, held it at 3200 K for 4.5 ps, cooled it to 1400 K in 9 ps and then to 100 K, and relaxed it. r²SCAN at 500 eV (PAW, Γ point, dipole correction) then relaxed it for up to 12 steps, towards 0.12 eV/Å. Atoms tagged 0 stayed where the potentials put them, and those tagged 2 moved as one body. The undoped stacks' and crystalline oxides' values were calculated beforehand in the DFT code, with the same PAW files. A threshold shift is the vacuum step of a blank, which is the same stack with a layer of HfO₂, less this stack's. The blank's layer has as many cations as this one. What HSE06 adds to the blank is taken from a blank with eight. No cell was tested for whether bonds still join the silica to the hafnia.", "check_against_measurements": "At this dose the method failed its check. With La, Al and Y, mean shifts from the blank were 0.37 V off, where predicting no shift gives 0.29, though the three came out in the measured order. From the stack with no layer, which wasn't the check's zero, they were 0.20 V off. The measured values were interpolated or scaled from other doses, and the other elements and quantities are unchecked at this one. No measured shift was compared for Ga. No measured shift was compared for In.", "limits": "There is no silicon channel, gate metal or fixed charge, and the layer was put at the interface by hand. The potentials have no explicit long-range electrostatics. PET-MAD's energies favour large dipoles more than r²SCAN's do, so it probably exaggerates differences between layers. The slab's free faces can set its gap. The melt's height is fixed by an assumed volume for each oxide, which the added thickness mostly repeats.", "note": "This is one small glass. Its step scatters from glass to glass by 0.6 to 1.2 V, depending on the layer, so only the mean of many is a prediction. A state's shares are as the DFT code divides it among the atoms, and another division would give other shares.", "zero_of_the_shifts": "The blank only adds HfO₂ to HfO₂, which should shift nothing, yet its vacuum step lies 0.41 ± 0.05 V from that of the stack with no layer, for an unknown cause. So the zero of these shifts is unsure by about that much, and those from the blank were mostly more negative than the measured ones. This layer's mean shift is negative from the blank and positive from the stack with no layer, so the calculation doesn't show which way it moves a threshold.", "threshold_shift_of_all_cells_V": {"mean": -0.045, "standard_error": 0.074, "cells": 126, "mean_from_the_stack_with_no_layer": 0.359}, "r2SCAN": {"vacuum_step_hafnia_less_silica_eV": -0.152, "slab_gap_eV": 2.14, "highest_filled_state_shares": {"O": 0.96, "Si": 0.0, "Hf": 0.04, "Ga": 0.0, "In": 0.0}, "lowest_empty_state_shares": {"O": 0.56, "Si": 0.04, "Hf": 0.01, "Ga": 0.08, "In": 0.3}, "threshold_shift_V": -1.257, "largest_force_left_eV_per_angstrom": 0.091, "dopants": {"Ga": {"effective_coordination_number": 4.13, "oxygen_bond_angstrom": 1.852, "share_of_its_oxygens_on_Si": 0.5, "share_of_its_oxygens_on_Hf": 0.27}, "In": {"effective_coordination_number": 4.72, "oxygen_bond_angstrom": 2.126, "share_of_its_oxygens_on_Si": 0.5, "share_of_its_oxygens_on_Hf": 0.25}}, "Si_O_Si_bridges": 39, "oxygens_on_one_Si": 18, "O_O_bonds": 0}, "structure_from_the_learned_potentials": {"cell_angstrom": [10.5, 10.5, 30.0], "elements": "O O Si O O O O O O O Si O O O Si Si O O Si Si O O Si Si O O Si O Si Si O Si Si Si Si Si O Si Si O Si O Si O O O O O Si O O O O O O Si O O O O O O O Si O O Si O O O O O Hf O O Hf O O O O O Hf Hf Hf O Hf O O O O Hf O O O Hf O O Hf Hf O O O O O O O Hf O O O Hf Hf Hf O O O O O O O O Hf O O O Hf Hf Hf O Hf O Hf O O Hf O O O O Hf Hf Hf O O Ga In Ga In O O In In O Ga Ga In O O O O O O O Ga O O O O Ga O In O O O", "tags": "010111010010110100001001011111000111000000000101000011110111110111111000211212212211112222212211112211211212211121122121221121121222211211221221111111111111111111111111111111", "positions_angstrom": [[8.918, 8.432, 8.402], [9.963, 9.972, 13.146], [9.775, 1.052, 7.168], [7.756, 10.032, 10.123], [9.698, 8.501, 10.908], [5.718, 0.638, 11.211], [4.837, 8.443, 8.0], [1.447, 8.477, 12.051], [6.283, 1.078, 8.616], [0.777, 1.049, 6.581], [6.352, 8.843, 14.783], [5.702, 6.305, 5.572], [0.721, 0.156, 10.927], [5.053, 6.663, 10.045], [7.134, 6.383, 6.444], [1.45, 7.532, 16.385], [3.78, 4.45, 5.317], [2.109, 9.531, 5.456], [1.842, 8.138, 6.298], [5.511, 2.351, 7.97], [5.379, 7.58, 15.146], [2.535, 3.349, 7.27], [4.111, 5.93, 5.968], [8.034, 3.806, 10.464], [6.579, 3.515, 7.748], [6.52, 0.352, 19.136], [0.56, 1.382, 9.912], [2.356, 4.177, 9.952], [0.138, 9.434, 11.806], [8.438, 8.581, 9.923], [4.159, 5.885, 7.591], [8.142, 3.76, 7.47], [2.794, 3.078, 8.84], [0.567, 2.945, 15.337], [1.668, 3.625, 11.325], [10.04, 4.696, 12.824], [8.94, 2.442, 6.869], [2.239, 0.499, 6.154], [9.228, 8.556, 6.812], [8.087, 7.658, 6.042], [5.133, 6.892, 8.435], [8.111, 5.044, 6.444], [3.501, 2.99, 6.006], [4.367, 2.756, 9.039], [4.866, 2.257, 6.496], [1.257, 1.518, 14.973], [2.849, 6.98, 5.649], [6.746, 4.77, 10.608], [3.508, 9.333, 8.33], [3.264, 0.193, 7.436], [6.653, 6.576, 7.986], [2.259, 8.384, 7.866], [7.517, 7.364, 10.418], [0.37, 2.714, 10.861], [2.638, 2.896, 12.343], [5.284, 0.218, 12.686], [0.204, 7.961, 6.354], [0.982, 5.0, 12.036], [7.679, 2.223, 10.553], [6.29, 6.5, 12.544], [3.674, 10.347, 12.697], [8.917, 10.198, 16.592], [8.663, 4.085, 8.98], [6.886, 0.872, 10.114], [3.46, 9.513, 9.929], [8.925, 4.193, 11.788], [6.4, 6.325, 10.933], [1.955, 1.727, 9.188], [9.658, 6.116, 13.47], [9.102, 10.183, 6.559], [2.8, 1.732, 5.224], [9.939, 0.973, 8.788], [10.25, 8.04, 24.35], [1.336, 7.98, 20.312], [5.215, 2.721, 20.704], [6.749, 2.792, 24.352], [6.114, 4.979, 14.648], [1.502, 4.085, 24.724], [3.249, 1.317, 22.963], [4.982, 8.017, 20.838], [10.248, 9.291, 22.766], [3.25, 2.791, 24.35], [4.712, 7.071, 17.798], [9.793, 7.532, 20.15], [6.166, 6.046, 18.921], [7.149, 2.014, 20.166], [8.5, 1.646, 24.776], [3.249, 6.568, 22.964], [6.751, 6.567, 22.964], [8.498, 9.335, 24.724], [8.5, 5.454, 23.252], [8.458, 0.67, 21.134], [10.25, 6.569, 22.96], [1.498, 1.644, 24.774], [8.122, 9.587, 18.552], [7.878, 8.391, 20.292], [0.531, 6.226, 16.512], [10.219, 1.227, 20.21], [3.25, 8.041, 24.351], [4.999, 1.645, 24.776], [3.323, 3.083, 19.023], [6.067, 8.552, 18.173], [10.249, 1.318, 22.964], [6.127, 10.032, 15.828], [4.63, 4.933, 17.07], [5.0, 6.895, 24.776], [3.264, 1.778, 20.675], [6.749, 9.29, 22.768], [10.249, 4.042, 22.77], [1.194, 8.802, 17.312], [6.653, 6.837, 20.732], [4.907, 4.305, 19.425], [6.751, 8.04, 24.351], [4.688, 0.328, 21.188], [1.144, 2.764, 20.558], [4.995, 4.085, 24.725], [8.496, 4.087, 24.726], [1.591, 5.547, 21.188], [6.75, 1.318, 22.964], [5.005, 5.49, 21.159], [8.502, 6.894, 24.776], [4.999, 0.204, 23.251], [8.589, 5.968, 21.107], [0.942, 0.996, 18.395], [3.249, 4.041, 22.766], [3.083, 6.972, 20.702], [4.96, 9.672, 19.602], [1.498, 0.205, 23.249], [6.577, 3.384, 18.632], [4.999, 5.455, 23.252], [4.999, 9.335, 24.724], [8.498, 0.206, 23.251], [6.749, 4.04, 22.768], [9.893, 2.803, 16.404], [1.666, 9.651, 19.075], [1.498, 9.335, 24.722], [8.99, 3.037, 20.35], [3.451, 8.412, 18.857], [3.25, 9.289, 22.767], [10.25, 2.791, 24.352], [10.468, 4.34, 20.674], [1.499, 5.455, 23.252], [1.498, 6.894, 24.776], [8.687, 1.219, 18.648], [3.224, 8.861, 11.585], [7.787, 6.138, 14.367], [8.704, 1.542, 16.839], [1.801, 6.769, 13.278], [7.111, 2.208, 16.087], [10.236, 5.667, 19.154], [9.768, 9.234, 14.99], [3.02, 1.614, 13.876], [6.125, 9.462, 13.269], [4.866, 6.302, 13.786], [3.082, 5.055, 16.033], [6.597, 4.191, 16.614], [3.528, 5.931, 19.104], [1.831, 3.698, 16.176], [9.08, 7.72, 18.193], [5.288, 1.487, 13.711], [3.414, 0.452, 18.995], [10.483, 3.671, 14.0], [3.217, 5.424, 14.236], [9.514, 6.058, 17.488], [8.228, 5.442, 16.386], [2.973, 6.925, 16.506], [10.043, 9.63, 19.556], [3.914, 1.736, 15.902], [5.658, 1.244, 15.548], [3.692, 7.364, 12.583], [2.525, 1.956, 17.454], [7.888, 8.208, 14.795], [1.103, 8.081, 14.854], [1.598, 0.325, 20.984]]}, "structure_after_r2SCAN": {"cell_angstrom": [10.5, 10.5, 30.0], "elements": "O O Si O O O O O O O Si O O O Si Si O O Si Si O O Si Si O O Si O Si Si O Si Si Si Si Si O Si Si O Si O Si O O O O O Si O O O O O O Si O O O O O O O Si O O Si O O O O O Hf O O Hf O O O O O Hf Hf Hf O Hf O O O O Hf O O O Hf O O Hf Hf O O O O O O O Hf O O O Hf Hf Hf O O O O O O O O Hf O O O Hf Hf Hf O Hf O Hf O O Hf O O O O Hf Hf Hf O O Ga In Ga In O O In In O Ga Ga In O O O O O O O Ga O O O O Ga O In O O O", "tags": "010111010010110100001001011111000111000000000101000011110111110111111000211212212211112222212211112211211212211121122121221121121222211211221221111111111111111111111111111111", "positions_angstrom": [[8.918, 8.432, 8.402], [9.795, 10.059, 13.102], [9.775, 1.052, 7.168], [7.694, 10.036, 10.121], [9.666, 8.564, 10.882], [5.641, 0.681, 11.189], [4.837, 8.443, 8.0], [1.366, 8.592, 11.991], [6.283, 1.078, 8.616], [0.777, 1.049, 6.581], [6.153, 8.946, 14.772], [5.702, 6.305, 5.572], [0.648, 0.284, 10.979], [5.007, 6.7, 10.032], [7.134, 6.383, 6.444], [1.118, 7.672, 16.175], [3.78, 4.45, 5.317], [2.109, 9.531, 5.456], [1.842, 8.138, 6.298], [5.511, 2.351, 7.97], [5.144, 7.702, 15.147], [2.535, 3.349, 7.27], [4.111, 5.93, 5.968], [7.941, 3.827, 10.42], [6.579, 3.515, 7.748], [6.036, 0.611, 18.895], [0.53, 1.45, 9.904], [2.338, 4.233, 9.883], [0.043, 9.536, 11.803], [8.404, 8.599, 9.912], [4.159, 5.885, 7.591], [8.142, 3.76, 7.47], [2.794, 3.078, 8.84], [0.334, 3.062, 15.183], [1.568, 3.749, 11.237], [9.916, 4.817, 12.698], [8.94, 2.442, 6.869], [2.239, 0.499, 6.154], [9.228, 8.556, 6.812], [8.087, 7.658, 6.042], [5.133, 6.892, 8.435], [8.111, 5.044, 6.444], [3.501, 2.99, 6.006], [4.367, 2.756, 9.039], [4.866, 2.257, 6.496], [1.045, 1.622, 14.9], [2.849, 6.98, 5.649], [6.655, 4.799, 10.55], [3.508, 9.333, 8.33], [3.264, 0.193, 7.436], [6.653, 6.576, 7.986], [2.259, 8.384, 7.866], [7.503, 7.362, 10.39], [0.287, 2.838, 10.738], [2.504, 3.024, 12.282], [5.132, 0.33, 12.659], [0.204, 7.961, 6.354], [0.85, 5.133, 11.888], [7.614, 2.243, 10.546], [6.192, 6.602, 12.49], [3.516, 10.492, 12.631], [8.592, 10.412, 16.431], [8.663, 4.085, 8.98], [6.833, 0.88, 10.128], [3.448, 9.56, 9.909], [8.806, 4.25, 11.717], [6.352, 6.359, 10.904], [1.954, 1.739, 9.211], [9.494, 6.21, 13.349], [9.102, 10.183, 6.559], [2.8, 1.732, 5.224], [9.939, 0.973, 8.788], [9.748, 8.273, 24.092], [0.888, 8.2, 20.028], [4.716, 2.963, 20.497], [6.248, 3.025, 24.095], [5.877, 5.106, 14.515], [1.001, 4.318, 24.466], [2.748, 1.55, 22.705], [4.482, 8.258, 20.574], [9.746, 9.524, 22.509], [2.748, 3.023, 24.092], [4.354, 7.303, 17.567], [9.334, 7.765, 19.959], [5.745, 6.266, 18.716], [6.66, 2.227, 19.989], [7.998, 1.879, 24.519], [2.748, 6.8, 22.707], [6.249, 6.8, 22.706], [7.997, 9.568, 24.467], [7.998, 5.687, 22.994], [7.967, 0.85, 20.886], [9.749, 6.802, 22.703], [0.997, 1.877, 24.517], [7.654, 9.818, 18.342], [7.433, 8.637, 20.076], [0.187, 6.39, 16.364], [9.749, 1.421, 20.003], [2.748, 8.274, 24.094], [4.498, 1.877, 24.518], [2.852, 3.33, 18.803], [5.67, 8.776, 18.005], [9.748, 1.551, 22.706], [5.918, 10.169, 15.778], [4.308, 5.11, 16.9], [4.499, 7.127, 24.519], [2.775, 2.032, 20.461], [6.247, 9.523, 22.51], [9.747, 4.274, 22.512], [0.746, 9.012, 16.981], [6.182, 7.106, 20.517], [4.446, 4.535, 19.202], [6.25, 8.272, 24.094], [4.204, 0.565, 20.938], [0.686, 2.965, 20.328], [4.494, 4.318, 24.467], [7.995, 4.32, 24.469], [1.108, 5.775, 20.937], [6.248, 1.55, 22.707], [4.507, 5.748, 20.913], [8.001, 7.127, 24.519], [4.498, 0.437, 22.994], [8.079, 6.208, 20.866], [0.472, 1.197, 18.138], [2.748, 4.274, 22.509], [2.616, 7.17, 20.45], [4.484, 9.918, 19.358], [0.997, 0.438, 22.991], [6.14, 3.6, 18.47], [4.498, 5.688, 22.994], [4.497, 9.568, 24.467], [7.997, 0.439, 22.994], [6.248, 4.272, 22.511], [9.613, 2.989, 16.19], [1.197, 9.866, 18.809], [0.996, 9.568, 24.465], [8.519, 3.238, 20.143], [3.01, 8.67, 18.533], [2.748, 9.522, 22.509], [9.748, 3.024, 24.095], [10.001, 4.528, 20.436], [0.997, 5.688, 22.994], [0.997, 7.127, 24.519], [8.239, 1.437, 18.459], [3.134, 8.98, 11.57], [7.612, 6.236, 14.234], [8.438, 1.742, 16.674], [1.667, 6.864, 13.153], [6.84, 2.406, 15.953], [9.792, 5.902, 18.973], [9.574, 9.391, 14.98], [2.841, 1.753, 13.82], [5.911, 9.543, 13.253], [4.697, 6.404, 13.728], [2.781, 5.21, 15.887], [6.276, 4.367, 16.488], [3.095, 6.171, 18.839], [1.554, 3.859, 16.003], [8.641, 7.947, 17.978], [5.126, 1.617, 13.643], [2.937, 0.692, 18.763], [10.366, 3.741, 13.8], [3.016, 5.519, 14.097], [9.145, 6.302, 17.31], [7.943, 5.548, 16.221], [2.638, 7.092, 16.283], [9.595, 9.843, 19.326], [3.671, 1.838, 15.815], [5.427, 1.379, 15.492], [3.599, 7.478, 12.532], [2.146, 2.112, 17.265], [7.679, 8.304, 14.754], [0.843, 8.147, 14.626], [1.126, 0.531, 20.728]]}, "run_times": ["melt and quench of 2 cells with the learned potential PET-MAD, 64 runs (174 atoms): 2,272 to 5,808 s each on 4 vCPUs (AMD EPYC, Intel Xeon).", "r²SCAN relaxation, 127 runs (174 atoms): 98 to 1,355 s each on 16 vCPUs (AMD EPYC, Intel Xeon).", "HSE06 single point, 4 runs (174 atoms): 565 to 763 s each on 16 vCPUs (AMD EPYC)."]}